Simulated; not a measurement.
{"formula": "K2P", "space_group": "R-3m", "property": "refractive index and optical absorption", "method": {"name": "r²SCAN+rVV10 by independent particles, moved to HSE06's gap, without excitons, local fields, phonons or spin–orbit coupling", "program": "dft", "known_error": "In our tests on 54 crystals with direct gaps over 1.2 eV, it missed the refractive index measured below the gap by 3% on average, while Abbe numbers were about a quarter too high, and absorption near the edge was often only half the measured."}, "notes": ["Local fields, which are strong in a molecule or a molecular ion, would lower the index most along its bonds, and can halve the birefringence.", "Coordinates of k are in the reciprocal axes of the conventional cell."], "caution": "The crystal's structure or ground state is in some doubt; see the notes after the results.", "structure": {"cell": {"a": 5.468, "c": 21.11}, "sites": [["K", "6c", 0, 0, 0.1425], ["K", "6c", 0, 0, 0.298], ["P", "6c", 0, 0, 0.4452]], "relaxed_in": "r²SCAN+rVV10", "starting_structure": "a calculated one from the Alexandria database"}, "values": {"refractive_index_at_long_wavelengths": 2.48, "electronic_permittivity": 6.15, "refractive_index_at_589_nm": 2.63, "refractive_index_at_589_nm_by_polarisation": {"across c": 2.16, "along c": 3.58}, "birefringence_at_long_wavelengths": 0.28, "birefringence_at_589_nm": 1.424, "abbe_number": null, "onset_of_direct_absorption_at_1_per_μm_eV": 0.88, "onset_above_band_gap_eV": 0.19, "onset_of_direct_absorption_at_10_per_μm_eV": 1.97, "direct_absorption_at_589_nm_per_μm": 13, "efficiency_of_an_ideal_solar_cell_0.5_μm_thick_by_direct_absorption_percent": 19.7}, "ground_state": {"method": "r²SCAN+rVV10", "program": "dft", "energy_above_hull_meV_per_atom": 30, "magnetic_order": "none"}, "notes_on_the_results": {"notes": ["Every transition is moved up by 0.33 eV, which makes the least direct gap 0.88 eV, as in HSE06. The band gap in HSE06 is 0.69 eV, and without phonons nothing is absorbed between the two.", "The transition across r²SCAN+rVV10's least direct gap, at the zone-boundary point k = (0, 0, 1.5), is allowed: its Kane energy 2|p|²/m is 1.21 eV, as a mean over polarisations (1.8 across c and 0.00 along c). That is summed over the 2 transitions within about 0.03 eV of the lowest.", "Some polarisation reaches 1 per μm at 0.88 eV, and at 1.25 eV all of them do, a spread of 0.37 eV. By axis, it is first reached at 0.88 eV across c and 1.25 eV along c.", "Up to 8 eV, the mean ε₂, smoothed by 0.1 eV, has peaks of 5.9 at 2.3 eV, 7.7 at 4.7 eV and 7.7 at 5.4 eV.", "Light of 589 nm lies above the direct gap, so the index there is the real part of a complex one, which we haven't tested and which can change fast with the wavelength. The mean index doesn't rise from 656 nm to 486, where it is 2.58 and 1.74, so it has no Abbe number.", "The mean indices, the absorption, its onsets and the efficiency are from n and k averaged over the three principal polarisations, whose permittivities are the eigenvalues of the complex tensor. The electronic permittivity is the mean of those eigenvalues in the static limit, and so needn't be the mean index squared. At 589 nm the three polarisations have indices of 2.16, 2.16 and 3.58, and coefficients 4πk/λ of 7.5, 7.5 and 23 per μm. Where the polarisations differ much, a real film or powder can be far from their mean, depending on its grains' size and orientation.", "Sunlight (AM1.5G) offers 60.8 mA/cm² above the band gap of 0.69 eV, of which a film 500 nm thick on a mirror, with no reflection at its front, absorbs 51.8 by direct transitions. With only the radiative loss of a perfect absorber with that gap, a film's efficiency would be 19.7%.", "The onsets share the error of HSE06's gap. In our tests on 27 semiconductors to which it gave under 1 eV, HSE06 missed the measured gap by 0.2 eV on average.", "The remaining notes are on the crystal's structure and ground state.", "In r²SCAN+rVV10, a gap as narrow as this crystal's is often half the real one, or less."]}, "run_times": {"this_property": ["HSE06 single point with band energies (6 atoms, 108 k-points, bands at 2 k-points): 15 s on 16 vCPUs (Intel Xeon).", "r²SCAN+rVV10 single point with independent-particle optics (6 atoms, 196 k-points, 56 bands, k·p interpolation between the k-points): 24 s on 4 vCPUs (Intel Xeon).", "r²SCAN+rVV10 single point with independent-particle optics (6 atoms, 196 k-points, 1 k-point for the optics, 11 empty bands): 16 s on 4 vCPUs (Intel Xeon).", "Together these used 6.7 vCPU-minutes."]}}